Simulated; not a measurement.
{"formula": "C7H4ONBr", "space_group": "P2_1", "property": "band gap", "method": {"name": "HSE06, without phonons or spin–orbit coupling, but for the values that name the coupling", "program": "dft", "known_error": ""}, "structure": {"cell": {"a": 3.771, "b": 9.518, "c": 8.854, "beta": 96.94}, "sites": [["C", "2a", 0.0355, 0, 0.2877], ["C", "2a", 0.079, 0.2588, 0.2714], ["C", "2a", 0.109, 0.7492, 0.87], ["C", "2a", 0.1582, 0.4927, 0.8594], ["C", "2a", 0.1575, 0.132, 0.3525], ["C", "2a", 0.1626, 0.904, 0.3967], ["C", "2a", 0.2199, 0.6169, 0.9348], ["H", "2a", 0.154, 0.7909, 0.4058], ["H", "2a", 0.1675, 0.3592, 0.3189], ["H", "2a", 0.1761, 0.844, 0.9347], ["H", "2a", 0.2488, 0.393, 0.9084], ["O", "2a", 0.3403, 0.9714, 0.5145], ["N", "2a", 0.3409, 0.1164, 0.4892], ["Br", "2a", 0.4499, 0.6175, 0.1379]], "relaxed_in": "r²SCAN+rVV10", "starting_structure": "a measured one from the Crystallography Open Database"}, "values": {"band_gap_eV": 3.5, "gap_type": "direct", "valence_top_at": "Γ", "conduction_bottom_at": "Γ", "least_direct_gap_eV": 3.5, "band_gap_with_spin_orbit_eV": 3.5}, "ground_state": {"method": "r²SCAN+rVV10", "program": "dft", "energy_above_hull_meV_per_atom": 459, "band_gap_eV": 2.78, "magnetic_order": "none"}, "notes_on_the_results": {"notes": ["Spin–orbit coupling doesn't change the gap in r²SCAN on this structure, and so is taken not to change HSE06's."]}, "run_times": {"this_property": ["HSE06 single point with band energies (28 atoms, 45 k-points, bands at 8 k-points): 29 s on 16 vCPUs (AMD EPYC).", "r²SCAN single point (28 atoms, 36 k-points): 18 s on 4 vCPUs (Intel Xeon).", "r²SCAN single point (28 atoms, 120 k-points): 11 s on 16 vCPUs (AMD EPYC).", "r²SCAN single point with band energies (28 atoms, 36 k-points, bands at 76 k-points): 14 s on 16 vCPUs (AMD EPYC).", "r²SCAN single point with band energies (28 atoms, 36 k-points, bands at 6 k-points): 15 s on 4 vCPUs (Intel Xeon).", "r²SCAN+SOC single point with band energies (28 atoms, 36 k-points, with a search for the band edges over many further k-points): 42 s on 16 vCPUs (Intel Xeon).", "Together these used 28 vCPU-minutes.", "Of these, the runs added for a study of the band edges with spin–orbit coupling (methods run: r²SCAN, r²SCAN+SOC) used 20 vCPU-minutes.", "A calculation may also rest on runs that weren't added for it."]}}